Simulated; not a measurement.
{"material": "amorphous B₅₁Si₄₉ oxynitride with 22% N", "family": "silicate glasses and oxynitrides", "design": {"base": "Si", "second": "B", "second_percent": 51, "third": null, "third_percent": 0, "fourth": null, "fourth_percent": 0, "nitrogen": 22}, "nominal_atomic_percent": {"B": 19.83, "N": 13.45, "O": 47.67, "Si": 19.05}, "method": "One cell of this glass, which learned potentials quenched from the melt and DFT then relaxed. One cell's values scatter about the glass's. Springs kept the hot anions from pairing. So fast a quench leaves more disorder than a real glass has, and the composition may really crystallise or unmix. VASP then calculated the cells in r²SCAN+rVV10 at one k-point, without spin. A cell counts as relaxed if no force is over 0.15 eV/Å. A learned potential proposes how the ions follow a strain or a field, and directions in which it slides are pinned. That can leave one cell's modulus a fifth too high. The moduli are Voigt's averages, an upper bound. Neighbours are counted within 1.32 times the cation's usual distance to its three nearest anions, and their means are over the cations. The mean bond length averages each kind of bond's median. The formation energy is from the elements' crystals and molecules, whose runs had their own cutoff and k-meshes, with no correction. The electrons' responses are plain r²SCAN's. The spectrum is of independent electrons on a finer mesh, with the empty bands raised by HSE06's shift. Tauc's line is fitted where α is 30,000 to 100,000 per cm, and no gap is given where it ends well below the cells' lowest transitions. The index is at 633 nm, from ε∞ in a finite field, with that spectrum's dispersion.", "check_against_measurements": {"summary": "Against measurements on dense films and bulk glasses of oxides and oxynitrides, this method's mean error, and its root-mean-square error in a change, were: density 1% low and 5% (45 cases); Young's modulus 18% low and 21% (29 cases); index 1% high and 3% (34 cases); dielectric constant κ 3% low and 37% (76 cases); Tauc gap 13% low and 23% (31 cases, and 1 with no value). Over amorphous materials of all sorts, they were 1% high and 2% for 50 bond lengths, and 1% high and 13% for 53 coordination numbers. No formation energy or thermal conductivity was compared.", "properties": {"density": {"bar": "met", "least_change_taken_as_resolved": "12%"}, "Young's modulus": {"bar": "missed, with an error in a change of 21% (23% among films), against a bar of 11% and 64% for predicting no change", "least_change_taken_as_resolved": "26%"}, "refractive index": {"bar": "missed, with an error in a change of 4.1% among films, against a bar of 3.5% and 19% for predicting no change", "least_change_taken_as_resolved": "7%"}, "dielectric constant κ": {"bar": "missed, with an error in a change of 37% (45% among films), against a bar of 15% and 90% for predicting no change", "least_change_taken_as_resolved": "57%"}, "Tauc gap": {"bar": "missed, with an error in a change of 23%, against a bar of 9% and 39% for predicting no change", "least_change_taken_as_resolved": "26%"}, "mean bond length": {"bar": "missed, with an error in a change of 2.7% among films, against a bar of 2% and 22% for predicting no change", "least_change_taken_as_resolved": "4%"}, "mean coordination number": {"bar": "missed, with an error in a change of 13% (15% among films), against a bar of 10% and 69% for predicting no change", "least_change_taken_as_resolved": "17%"}}}, "caution": "Some of these results are doubtful; see the notes after them.", "atoms_in_the_cell": {"B": 20, "N": 14, "O": 49, "Si": 20}, "density_g_per_cm3": 2.178, "youngs_modulus_gpa": 61.777, "mean_coordination": 3.425, "mean_bond_length_angstrom": 1.543, "formation_energy_ev_per_atom": -2.297, "bulk_modulus_gpa": 38.462, "shear_modulus_gpa": 25.066, "failures": [], "structure_from_the_learned_potential": {"cubic_cell_side_angstrom": 11.006, "positions_angstrom": {"B": [[0.457, 4.575, 4.391], [9.59, 8.733, 5.893], [7.434, 8.592, 4.581], [3.409, 8.519, 2.693], [10.03, 7.139, 7.471], [5.989, 10.557, 4.262], [9.57, 10.964, 6.226], [1.239, 0.03, 1.113], [0.759, 3.566, 10.222], [3.8, 6.697, 1.544], [4.263, 10.124, 7.542], [5.029, 4.476, 6.831], [1.635, 1.211, 10.7], [0.841, 9.884, 6.835], [5.219, 8.78, 9.46], [9.683, 3.928, 0.262], [1.673, 9.821, 3.114], [4.037, 1.012, 3.773], [10.441, 10.966, 10.124], [8.178, 10.769, 1.853]], "N": [[5.085, 9.882, 10.448], [4.855, 5.787, 7.529], [10.248, 7.086, 8.716], [4.344, 8.923, 8.225], [4.04, 0.219, 6.935], [9.618, 7.289, 6.162], [0.903, 10.524, 2.375], [2.65, 6.869, 9.21], [1.518, 4.747, 10.529], [1.746, 2.475, 10.068], [10.448, 9.744, 6.412], [2.605, 0.479, 0.554], [0.421, 0.475, 0.019], [5.983, 7.548, 9.627]], "O": [[5.372, 1.237, 0.485], [10.512, 9.668, 9.672], [0.239, 5.433, 3.34], [7.46, 7.229, 4.497], [2.334, 2.46, 6.683], [7.511, 10.782, 0.663], [9.514, 0.819, 9.634], [4.851, 6.367, 0.772], [8.136, 2.641, 8.276], [1.382, 0.071, 6.469], [8.766, 9.591, 2.224], [3.934, 7.28, 2.799], [10.137, 4.982, 1.0], [2.553, 6.552, 1.063], [4.181, 4.129, 5.815], [6.917, 0.509, 9.27], [6.362, 9.25, 4.098], [1.589, 8.932, 7.541], [3.58, 9.225, 1.542], [2.242, 5.02, 7.284], [7.075, 7.243, 7.042], [6.951, 7.89, 1.339], [8.068, 2.699, 4.585], [4.749, 10.842, 3.813], [9.54, 0.611, 5.035], [9.012, 8.072, 10.94], [7.193, 5.565, 0.265], [10.408, 3.949, 5.026], [8.247, 0.853, 2.669], [2.49, 9.335, 10.069], [4.367, 1.985, 2.895], [5.907, 3.536, 7.282], [6.35, 3.39, 10.017], [8.471, 9.227, 5.229], [9.45, 7.154, 2.345], [6.13, 3.464, 1.631], [8.703, 4.817, 3.226], [1.731, 4.332, 4.788], [6.815, 0.486, 4.804], [10.429, 3.405, 10.264], [2.522, 9.001, 3.686], [3.815, 4.332, 9.329], [8.708, 0.309, 7.228], [3.717, 3.34, 0.785], [2.966, 1.156, 4.593], [7.312, 5.277, 8.594], [0.55, 7.47, 10.925], [8.49, 3.334, 0.511], [8.092, 5.008, 5.797]], "Si": [[8.202, 1.132, 4.272], [1.745, 6.42, 10.662], [2.892, 3.688, 10.476], [6.266, 6.49, 8.234], [10.348, 8.09, 10.034], [2.727, 0.957, 6.202], [2.677, 8.502, 8.693], [7.017, 3.961, 0.385], [4.88, 2.442, 1.451], [6.937, 3.692, 8.529], [3.35, 5.567, 8.347], [9.884, 5.614, 2.459], [8.312, 1.057, 8.604], [6.279, 6.896, 0.255], [3.472, 10.074, 0.152], [8.822, 4.09, 4.663], [6.252, 0.122, 10.714], [2.582, 3.949, 6.101], [8.553, 8.17, 1.466], [8.024, 6.61, 5.884]]}}, "structure_relaxed_by_dft": {"cubic_cell_side_angstrom": 11.026, "positions_angstrom": {"B": [[0.439, 4.593, 4.411], [9.606, 8.736, 5.909], [7.455, 8.613, 4.576], [3.451, 8.54, 2.695], [10.044, 7.143, 7.478], [6.005, 10.582, 4.276], [9.592, 10.97, 6.247], [1.245, 11.008, 1.084], [0.769, 3.582, 10.239], [3.821, 6.714, 1.534], [4.262, 10.164, 7.589], [5.028, 4.482, 6.845], [1.648, 1.219, 10.714], [0.835, 9.899, 6.866], [5.24, 8.804, 9.474], [9.7, 3.94, 0.246], [1.679, 9.795, 3.089], [4.042, 1.025, 3.791], [10.468, 11.001, 10.135], [8.186, 10.783, 1.873]], "N": [[5.118, 9.909, 10.461], [4.862, 5.798, 7.54], [10.253, 7.114, 8.726], [4.356, 8.941, 8.247], [4.017, 0.242, 6.993], [9.628, 7.291, 6.167], [0.907, 10.467, 2.322], [2.665, 6.884, 9.233], [1.534, 4.761, 10.562], [1.755, 2.484, 10.084], [10.466, 9.748, 6.43], [2.619, 0.478, 0.543], [0.431, 0.473, 0.008], [6.005, 7.566, 9.641]], "O": [[5.394, 1.237, 0.496], [10.508, 9.694, 9.697], [0.222, 5.441, 3.347], [7.47, 7.246, 4.501], [2.306, 2.467, 6.704], [7.54, 10.815, 0.673], [9.558, 0.845, 9.624], [4.861, 6.368, 0.747], [8.149, 2.641, 8.274], [1.368, 0.072, 6.492], [8.77, 9.596, 2.231], [3.981, 7.299, 2.785], [10.15, 4.985, 1.001], [2.566, 6.599, 1.057], [4.162, 4.122, 5.846], [6.954, 0.51, 9.3], [6.383, 9.277, 4.092], [1.597, 8.968, 7.59], [3.634, 9.27, 1.559], [2.235, 5.029, 7.311], [7.084, 7.258, 7.056], [6.957, 7.902, 1.331], [8.075, 2.703, 4.603], [4.771, 10.884, 3.823], [9.555, 0.621, 5.064], [9.028, 8.087, 10.959], [7.21, 5.569, 0.259], [10.402, 3.984, 5.052], [8.244, 0.838, 2.705], [2.523, 9.335, 10.112], [4.36, 1.995, 2.898], [5.914, 3.542, 7.292], [6.364, 3.391, 10.026], [8.5, 9.24, 5.222], [9.448, 7.156, 2.341], [6.145, 3.465, 1.628], [8.709, 4.815, 3.225], [1.712, 4.35, 4.819], [6.826, 0.482, 4.848], [10.453, 3.433, 10.259], [2.542, 9.0, 3.679], [3.823, 4.347, 9.341], [8.715, 0.28, 7.246], [3.733, 3.338, 0.767], [2.975, 1.151, 4.623], [7.321, 5.282, 8.601], [0.549, 7.493, 10.923], [8.506, 3.339, 0.492], [8.078, 5.026, 5.8]], "Si": [[8.209, 1.133, 4.308], [1.748, 6.44, 10.683], [2.9, 3.693, 10.484], [6.273, 6.501, 8.249], [10.357, 8.113, 10.042], [2.712, 0.963, 6.233], [2.695, 8.518, 8.72], [7.029, 3.962, 0.379], [4.888, 2.447, 1.455], [6.95, 3.693, 8.535], [3.356, 5.585, 8.358], [9.892, 5.619, 2.459], [8.339, 1.057, 8.611], [6.294, 6.902, 0.242], [3.506, 10.104, 0.157], [8.816, 4.103, 4.674], [6.28, 0.126, 10.742], [2.562, 3.957, 6.128], [8.562, 8.179, 1.462], [8.031, 6.63, 5.892]]}}, "notes_on_the_results": {"known_limit": "Over the 6 cells of amorphous B₅₁Si₄₉ oxynitride with 22% N, 9 of the 119 B atoms have only two neighbours. The learned potential's fast quench often leaves such atoms, so boron's coordination here, and the properties that depend on it, needn't be a real glass's."}, "run_times": ["melt and quench on the learned potential PET-MAD-S 1.6 (with VASP's single points, to correct its pressure), 6 runs (98 to 103 atoms): 6,085 to 7,356 s each on 4 vCPUs (AMD EPYC).", "r²SCAN+rVV10 relaxation in VASP, 6 runs (98 to 103 atoms): 308 to 884 s each on 16 vCPUs (AMD EPYC).", "r²SCAN response to a field in VASP, 4 runs (98 to 100 atoms): 749 to 1,493 s each on 16 vCPUs (AMD EPYC, Intel Xeon).", "r²SCAN+rVV10 force constants in VASP, 4 runs (98 to 100 atoms): 429 to 556 s each on 16 vCPUs (AMD EPYC, Intel Xeon).", "r²SCAN+rVV10 elastic constants in VASP, 6 runs (98 to 103 atoms): 616 to 1,135 s each on 16 vCPUs (AMD EPYC, Intel Xeon).", "HSE06 levels in VASP, 4 runs (98 to 100 atoms): 65 to 125 s each on 16 vCPUs (AMD EPYC, Intel Xeon).", "r²SCAN optical spectrum in VASP, 4 runs (98 to 100 atoms): 358 to 553 s each on 16 vCPUs (AMD EPYC, Intel Xeon)."]}